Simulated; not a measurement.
{"formula": "SrNi2P2", "space_group": "I4/mmm", "property": "relaxed structure and formation energy", "method": {"name": "r²SCAN", "program": "dft", "known_error": "On compounds other than oxides and halides in our tests, it missed measured formation enthalpies by 0.06 eV per atom and volumes by 1.6% on average. Its competing phases and elements may have used any of our builds. Put on one zero, their energies agreed within 0.13 meV per atom in nine of ten, but about one magnetic run in fifty ended in another state."}, "notes": ["A learned potential took the relaxation's first steps, and DFT finished it. No distortion of lower symmetry was looked for, except any that an order of spins or orbitals brings, so the crystal may be unstable against one.", "The hull is built from a list of measured and predicted phases of these elements, in the same method. Most of those were relaxed by a learned potential and then loosely by DFT, which in a few left the potential's cell as it was.", "In our tests the cohesive energies of 22 transition metals missed by 0.4 eV per atom on average, and a compound carries its elements' errors in proportion.", "The states at the Fermi level are averaged over about 0.1 eV.", "The formation energy is relative to fcc Sr (ferromagnetic in r²SCAN, unlike the real metal; the moments lower that metal by about 8 meV per Sr atom), ferromagnetic fcc Ni and black P (measured enthalpies usually start from red P or else from white P, which lies higher)."], "structure": {"cell": {"a": 3.887, "c": 11.105}, "sites": [["Sr", "2a", 0, 0, 0], ["Ni", "4d", 0, 0.5, 0.25], ["P", "4e", 0, 0, 0.3485]], "relaxed_in": "r²SCAN", "before_relaxation": {"source": "a calculated one from the Materials Project", "space_group": "Immm", "cell": {"a": 3.906, "b": 10.683, "c": 11.754}, "sites": [["Sr", "2a", 0, 0, 0], ["Sr", "4i", 0, 0, 0.3134], ["Ni", "4h", 0, 0.2251, 0.5], ["Ni", "8l", 0, 0.2632, 0.1542], ["P", "4g", 0, 0.3837, 0], ["P", "8l", 0, 0.3359, 0.3359]]}}, "values": {"formation_energy_eV_per_atom": -0.872, "energy_above_hull_meV_per_atom": 0, "cohesive_energy_eV_per_atom": 4.45, "band_gap_eV": 0.0, "states_at_fermi_level_per_eV_per_atom": 0.59, "unenhanced_sommerfeld_coefficient_mJ_per_K2_per_mol_of_atoms": 1.38, "density_g_per_cm3": 5.28, "volume_Å3_per_atom": 16.78, "magnetic_order": "none", "dimensions_of_bonding": 3, "is_polar": false, "nearest_neighbours_Å": {"Ni–P": 2.23, "Sr–P": 3.22}, "neighbours": {"Sr": "8 P at 3.22 Å [SrP₈ cube; 2 more P at 3.87 Å]", "Ni": "4 P at 2.23 Å and 4 Ni at 2.75 Å [NiP₄ tetrahedron, angles 104 to 121°]", "P": "4 Ni at 2.23 Å and 4 Sr at 3.22 Å"}, "shortest_distances_of_other_pairs_Å": {"Sr–Ni": 3.39, "Sr–Sr": 3.89}, "lowest_mixture_of_other_formulas": [{"formula": "SrNi5P3", "space_group": "Cmcm", "share_of_atoms": 0.72, "formation_energy_eV_per_atom": -0.764, "structure_is_from": "the Materials Project"}, {"formula": "Sr3P4", "space_group": "Fdd2", "share_of_atoms": 0.28, "formation_energy_eV_per_atom": -1.147, "structure_is_from": "the Materials Project"}], "energy_above_that_mixture_meV_per_atom": -1}, "measured": ["Measured on SrNi2P2 (phase not stated): band gap 0 eV (a metal, no gap).", "Measured on SrNi2P2 (Immm): band gap 0 eV (a metal, no gap)."], "notes_on_the_results": {"notes": ["The crystal's relaxation began in space group Immm with 15 atoms in the primitive cell, and ended within 0.03 Å of the higher symmetry of space group I4/mmm.", "Through its 8 P, Sr shares faces with 4 Sr, edges with 4 Sr and 8 Ni, and corners with 16 Ni. Through its 4 P, Ni shares edges with 4 Sr and 4 Ni, and corners with 8 Sr and 4 Ni (Ni–P–Ni 121°).", "Another structure of this formula, one from the Materials Project in space group Immm, lies 8 meV per atom above the crystal.", "The relaxed crystal is itself among the listed phases, one built by analogy with a form of SrFe₂P₂.", "No lower state came from starting with parallel or opposed spins. The first, coarse run had moments, which died in the relaxation."]}, "run_times": {"relaxation_and_ground_state": ["r²SCAN single point, 16 runs: from 5 s (5 atoms, 100 k-points, spin-polarised) to 17 s (15 atoms, 192 k-points, light settings) on 4 vCPUs (AMD EPYC), summing to 2.7 min.", "r²SCAN single point, 8 runs (spin-polarised, light settings): from 7 s (15 atoms, 135 k-points) to 24 s (30 atoms, 96 k-points) on 16 vCPUs (AMD EPYC), summing to 2.0 min.", "r²SCAN relaxation, 3 runs (15 atoms): from 16 s (160 k-points, 5 steps) to 18 s (160 k-points, 9 steps) on 16 vCPUs (AMD EPYC), summing to 51 s.", "r²SCAN relaxation, 2 runs (5 atoms, 512 k-points, spin-polarised, 4 steps): 12 to 13 s each on 4 vCPUs (AMD EPYC).", "r²SCAN single point with band energies (5 atoms, 512 k-points, bands at 210 k-points): 10 s on 4 vCPUs (AMD EPYC).", "Together these used 59 vCPU-minutes."]}}